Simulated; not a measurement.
{"material": "Cu(111) on Hf-ended HfB₂(0001) (aluminium diboride structure)", "family": "metal films on borides", "design": {"metal": "Cu(111)", "substrate": "HfB2(0001):Hf"}, "interface": "Cu(111) on Hf-ended HfB₂(0001) (aluminium diboride structure)", "metal_structure": "fcc", "model": "A clean film on a clean face, at 0 K. It is strained to a common cell with at least six of its atoms to a layer, and never to a smaller one or a multiple of that, even where the two lattices match, so it usually meets the face at many different sites. The work of adhesion is the work to part them, or twice the metal's surface energy if that is less. The contact angle follows from it by the Young–Dupré equation.", "method": "r²SCAN+rVV10 with PAW at 450 eV, in the DFT code. The learned potential PET-MAD searched for the face's reconstruction and the film's placing, and DFT relaxed the lowest that it found, with the ceramic's lower half held and the film's outer layers rigid. There is no dipole correction. Each material's crystal and surface energy, and an insulator's band edges, were calculated once beforehand, and aren't among this design's timed runs.", "check_against_measurements": {"summary": "The work of adhesion was compared with published wetting, mostly read at second hand (Samsonov 1973, Passerone 2006 and 2007, and others). Nearly all is of liquid drops, whose works were divided by 0.78, the median ratio of the liquids' measured tensions to the calculated surface energies. On 18 pairs, changes were 1.21 J/m² off, against 1.36 for predicting none. All 18 were calculated to wet fully, though 13 were measured at over 90°, perhaps on oxidised faces. Each value is then twice the metal's surface energy, whatever the substrate. With one disputed pair, Cu on TiB₂, the method is no better than predicting no change. The height is unchecked. Those pairs are all on TiB₂, ZrB₂ and HfB₂, so the other borides are unchecked, as are films of Sb, Bi and compounds.", "properties": {"work of adhesion": {"bar": "missed, with an error in a change of 1.21 J/m² where at most 0.45 was allowed, and 55% of signs right where 80% were needed", "least_change_taken_as_resolved": "1.3 J/m²"}}}, "known_limit": "The work to part is the strained film's, while the metal's surface energy is the unstrained one. The contact angle, the cap on the work of adhesion and any interface energy therefore mix the two, and may be biased where the strain changes the film's area by over 5%, as it does in this cell. The size of that bias wasn't calculated.", "work_of_adhesion_J_per_m2": 3.71, "work_to_part_J_per_m2": 4.26, "work_to_part_before_sides_relax_J_per_m2": 4.55, "work_to_part_by_PET_MAD_J_per_m2": 4.07, "contact_angle_degrees": 0, "metal_surface_energy_J_per_m2": 1.85, "ceramic_surface_energy_mean_of_both_faces_J_per_m2": 4.41, "first_layer_above_highest_ceramic_atom_angstrom": 2.26, "first_layer_to_nearest_ceramic_atom": {"Cu–Hf": {"least_angstrom": 2.51, "mean_angstrom": 2.66}, "Cu–B": {"least_angstrom": 3.93, "mean_angstrom": 4.02}}, "area_angstrom2": 76.5, "film_principal_strains": [0.0351, 0.0351], "angle_as_laid_between_film_shortest_in_plane_bond_and_face_shortest_repeat_degrees": 13.9, "k_mesh": [3, 3, 1], "structure_relaxed_by_PET_MAD": {"cell_angstrom": [[9.397, 0.0, 0.0], [4.699, 8.138, 0.0], [0.0, 0.0, 28.007]], "elements": ["Hf", "Hf", "Hf", "Hf", "Hf", "Hf", "Hf", "Hf", "Hf", "B", "B", "B", "B", "B", "B", "B", "B", "B", "B", "B", "B", "B", "B", "B", "B", "B", "B", "Hf", "Hf", "Hf", "Hf", "Hf", "Hf", "Hf", "Hf", "Hf", "B", "B", "B", "B", "B", "B", "B", "B", "B", "B", "B", "B", "B", "B", "B", "B", "B", "B", "Hf", "Hf", "Hf", "Hf", "Hf", "Hf", "Hf", "Hf", "Hf", "B", "B", "B", "B", "B", "B", "B", "B", "B", "B", "B", "B", "B", "B", "B", "B", "B", "B", "Cu", "Cu", "Cu", "Cu", "Cu", "Cu", "Cu", "Cu", "Cu", "Cu", "Cu", "Cu", "Cu", "Cu", "Cu", "Cu", "Cu", "Cu", "Cu", "Cu", "Cu", "Cu", "Cu", "Cu", "Cu", "Cu", "Cu", "Cu", "Cu", "Cu", "Cu", "Cu", "Cu", "Cu", "Cu", "Cu", "Cu", "Cu", "Cu", "Cu", "Cu", "Cu", "Cu", "Cu", "Cu", "Cu", "Cu", "Cu", "Cu", "Cu", "Cu", "Cu"], "positions_angstrom": [[4.682, 8.134, 14.062], [1.568, 2.718, 14.061], [3.16, 5.441, 14.056], [7.829, 8.121, 14.057], [4.719, 2.706, 14.061], [6.267, 5.431, 14.045], [10.965, 8.143, 14.045], [7.812, 2.735, 14.058], [9.402, 5.457, 14.061], [4.698, 6.334, 12.348], [1.561, 0.906, 12.365], [3.137, 3.617, 12.365], [7.832, 6.335, 12.349], [4.698, 0.905, 12.358], [6.266, 3.62, 12.349], [10.968, 6.334, 12.358], [7.829, 0.912, 12.359], [9.399, 3.627, 12.366], [6.261, 7.237, 12.358], [3.131, 1.806, 12.365], [4.701, 4.521, 12.357], [9.397, 7.236, 12.349], [6.263, 1.813, 12.349], [7.833, 4.529, 12.358], [12.531, 7.238, 12.349], [9.392, 1.816, 12.366], [10.969, 4.527, 12.366], [-0.001, 0.005, 10.625], [1.566, 2.716, 10.637], [3.132, 5.427, 10.625], [3.13, 0.004, 10.625], [4.697, 2.715, 10.625], [6.264, 5.429, 10.622], [6.264, 0.003, 10.622], [7.832, 2.717, 10.625], [9.399, 5.428, 10.625], [4.698, 6.33, 8.891], [1.566, 0.904, 8.891], [3.132, 3.617, 8.891], [7.831, 6.33, 8.891], [4.698, 0.904, 8.891], [6.265, 3.617, 8.891], [10.963, 6.33, 8.891], [7.831, 0.904, 8.891], [9.397, 3.617, 8.891], [6.265, 7.234, 8.891], [3.132, 1.808, 8.891], [4.698, 4.521, 8.891], [9.397, 7.234, 8.891], [6.265, 1.808, 8.891], [7.831, 4.521, 8.891], [12.529, 7.234, 8.891], [9.397, 1.808, 8.891], [10.963, 4.521, 8.891], [0.0, 0.0, 7.114], [1.566, 2.713, 7.114], [3.132, 5.425, 7.114], [3.132, 0.0, 7.114], [4.698, 2.713, 7.114], [6.265, 5.425, 7.114], [6.265, 0.0, 7.114], [7.831, 2.713, 7.114], [9.397, 5.425, 7.114], [4.699, 6.33, 5.5], [1.567, 0.905, 5.5], [3.133, 3.617, 5.5], [7.832, 6.33, 5.5], [4.699, 0.905, 5.5], [6.265, 3.617, 5.5], [10.964, 6.33, 5.5], [7.832, 0.905, 5.5], [9.398, 3.617, 5.5], [6.264, 7.233, 5.5], [3.132, 1.808, 5.5], [4.698, 4.521, 5.5], [9.396, 7.233, 5.5], [6.264, 1.808, 5.5], [7.83, 4.521, 5.5], [12.529, 7.233, 5.5], [9.396, 1.808, 5.5], [10.962, 4.521, 5.5], [19.171, 7.221, 16.34], [21.784, 7.636, 16.341], [15.369, 8.372, 16.375], [22.766, 9.92, 16.363], [17.666, 9.363, 16.356], [15.675, 10.906, 16.637], [18.318, 4.269, 16.375], [20.14, 9.666, 16.335], [18.007, 11.89, 16.369], [11.282, 5.249, 16.358], [20.569, 12.084, 16.34], [14.258, 6.038, 16.336], [16.855, 6.396, 16.335], [19.531, 5.705, 18.435], [12.734, 6.269, 18.394], [15.325, 6.912, 18.419], [13.528, 8.707, 18.439], [17.811, 7.614, 18.391], [16.078, 9.423, 18.495], [23.577, 11.28, 18.496], [20.36, 8.184, 18.392], [18.628, 10.147, 18.43], [16.743, 12.002, 18.496], [21.143, 10.674, 18.393], [14.586, 4.464, 18.418], [17.074, 5.045, 18.419], [10.602, 4.226, 20.452], [13.132, 4.852, 20.452], [15.662, 5.478, 20.452], [13.855, 7.356, 20.452], [18.192, 6.104, 20.452], [16.385, 7.982, 20.452], [14.578, 9.86, 20.452], [20.722, 6.73, 20.452], [18.915, 8.608, 20.452], [17.108, 10.486, 20.452], [21.444, 9.234, 20.452], [19.637, 11.112, 20.452], [22.167, 11.738, 20.452], [19.276, 7.148, 22.507], [21.806, 7.774, 22.507], [14.939, 8.4, 22.507], [22.529, 10.278, 22.507], [17.469, 9.026, 22.507], [15.662, 10.904, 22.507], [18.553, 4.644, 22.507], [19.999, 9.652, 22.507], [18.192, 11.53, 22.507], [11.686, 5.27, 22.507], [20.722, 12.156, 22.507], [14.216, 5.896, 22.507], [16.746, 6.522, 22.507]]}, "structure_relaxed_by_DFT": {"cell_angstrom": [[9.397, 0.0, 0.0], [4.699, 8.138, 0.0], [0.0, 0.0, 28.007]], "elements": ["Hf", "Hf", "Hf", "Hf", "Hf", "Hf", "Hf", "Hf", "Hf", "B", "B", "B", "B", "B", "B", "B", "B", "B", "B", "B", "B", "B", "B", "B", "B", "B", "B", "Hf", "Hf", "Hf", "Hf", "Hf", "Hf", "Hf", "Hf", "Hf", "B", "B", "B", "B", "B", "B", "B", "B", "B", "B", "B", "B", "B", "B", "B", "B", "B", "B", "Hf", "Hf", "Hf", "Hf", "Hf", "Hf", "Hf", "Hf", "Hf", "B", "B", "B", "B", "B", "B", "B", "B", "B", "B", "B", "B", "B", "B", "B", "B", "B", "B", "Cu", "Cu", "Cu", "Cu", "Cu", "Cu", "Cu", "Cu", "Cu", "Cu", "Cu", "Cu", "Cu", "Cu", "Cu", "Cu", "Cu", "Cu", "Cu", "Cu", "Cu", "Cu", "Cu", "Cu", "Cu", "Cu", "Cu", "Cu", "Cu", "Cu", "Cu", "Cu", "Cu", "Cu", "Cu", "Cu", "Cu", "Cu", "Cu", "Cu", "Cu", "Cu", "Cu", "Cu", "Cu", "Cu", "Cu", "Cu", "Cu", "Cu", "Cu", "Cu"], "positions_angstrom": [[4.679, 8.128, 14.063], [1.566, 2.711, 14.073], [3.155, 5.442, 14.06], [7.832, 8.114, 14.061], [4.718, 2.705, 14.064], [6.264, 5.428, 14.044], [10.962, 8.14, 14.036], [7.805, 2.728, 14.061], [9.395, 5.452, 14.064], [4.697, 6.333, 12.366], [1.563, 0.905, 12.383], [3.133, 3.616, 12.384], [7.832, 6.331, 12.367], [4.694, 0.904, 12.373], [6.263, 3.617, 12.367], [10.966, 6.328, 12.373], [7.831, 0.91, 12.373], [9.398, 3.621, 12.384], [6.262, 7.237, 12.373], [3.131, 1.807, 12.383], [4.698, 4.52, 12.373], [9.395, 7.234, 12.366], [6.264, 1.812, 12.366], [7.833, 4.525, 12.373], [12.531, 7.235, 12.366], [9.394, 1.813, 12.383], [10.966, 4.523, 12.384], [0.001, 0.004, 10.641], [1.566, 2.714, 10.649], [3.131, 5.424, 10.642], [3.13, 0.003, 10.642], [4.696, 2.713, 10.641], [6.265, 5.426, 10.641], [6.264, 0.001, 10.64], [7.833, 2.714, 10.642], [9.399, 5.424, 10.642], [4.698, 6.33, 8.891], [1.566, 0.904, 8.891], [3.132, 3.617, 8.891], [7.831, 6.33, 8.891], [4.698, 0.904, 8.891], [6.265, 3.617, 8.891], [10.963, 6.33, 8.891], [7.831, 0.904, 8.891], [9.397, 3.617, 8.891], [6.265, 7.234, 8.891], [3.132, 1.808, 8.891], [4.698, 4.521, 8.891], [9.397, 7.234, 8.891], [6.265, 1.808, 8.891], [7.831, 4.521, 8.891], [12.529, 7.234, 8.891], [9.397, 1.808, 8.891], [10.963, 4.521, 8.891], [0.0, 0.0, 7.114], [1.566, 2.713, 7.114], [3.132, 5.425, 7.114], [3.132, 0.0, 7.114], [4.698, 2.713, 7.114], [6.265, 5.425, 7.114], [6.265, 0.0, 7.114], [7.831, 2.713, 7.114], [9.397, 5.425, 7.114], [4.699, 6.33, 5.5], [1.567, 0.905, 5.5], [3.133, 3.617, 5.5], [7.832, 6.33, 5.5], [4.699, 0.905, 5.5], [6.265, 3.617, 5.5], [10.964, 6.33, 5.5], [7.832, 0.905, 5.5], [9.398, 3.617, 5.5], [6.264, 7.233, 5.5], [3.132, 1.808, 5.5], [4.698, 4.521, 5.5], [9.396, 7.233, 5.5], [6.264, 1.808, 5.5], [7.83, 4.521, 5.5], [12.529, 7.233, 5.5], [9.396, 1.808, 5.5], [10.962, 4.521, 5.5], [19.162, 7.247, 16.279], [21.755, 7.605, 16.284], [15.413, 8.362, 16.335], [22.785, 9.885, 16.321], [17.67, 9.401, 16.317], [15.667, 10.904, 16.578], [18.289, 4.228, 16.343], [20.164, 9.65, 16.277], [17.983, 11.929, 16.337], [11.245, 5.24, 16.326], [20.522, 12.076, 16.292], [14.274, 6.073, 16.286], [16.876, 6.35, 16.29], [19.515, 5.704, 18.373], [12.726, 6.254, 18.324], [15.335, 6.91, 18.356], [13.528, 8.688, 18.374], [17.808, 7.62, 18.322], [16.079, 9.43, 18.431], [23.583, 11.265, 18.436], [20.358, 8.176, 18.342], [18.64, 10.151, 18.366], [16.728, 11.99, 18.435], [21.152, 10.664, 18.321], [14.579, 4.468, 18.357], [17.071, 5.028, 18.361], [10.603, 4.219, 20.365], [13.133, 4.845, 20.365], [15.663, 5.471, 20.365], [13.856, 7.349, 20.365], [18.193, 6.097, 20.365], [16.386, 7.975, 20.365], [14.579, 9.853, 20.365], [20.723, 6.723, 20.365], [18.916, 8.601, 20.365], [17.109, 10.479, 20.365], [21.446, 9.227, 20.365], [19.639, 11.105, 20.365], [22.169, 11.731, 20.365], [19.277, 7.14, 22.421], [21.807, 7.766, 22.421], [14.94, 8.392, 22.421], [22.53, 10.27, 22.421], [17.47, 9.018, 22.421], [15.663, 10.896, 22.421], [18.555, 4.636, 22.421], [20.0, 9.644, 22.421], [18.193, 11.522, 22.421], [11.688, 5.262, 22.421], [20.723, 12.149, 22.421], [14.218, 5.888, 22.421], [16.747, 6.514, 22.421]]}, "work_of_adhesion_is_capped": "The calculated work to part is larger than the metal's own work of cohesion, so the work of adhesion is the latter. The work to part is the interface's, and a margin of under about 0.1 J/m² doesn't settle which would break first.", "run_times": ["search of a film's placings with PET-MAD (133 atoms): 73 s on 16 vCPUs (AMD EPYC).", "r²SCAN+rVV10 relaxation of a slab, 5 runs (52 to 133 atoms): 49 to 430 s each on 16 vCPUs (AMD EPYC, Intel Xeon)."]}